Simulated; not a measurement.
{"formula": "C9H19B10N", "space_group": "P-1", "property": "band gap", "method": {"name": "HSE06, without phonons or spin–orbit coupling, but for the values that name the coupling", "program": "dft", "known_error": "In our tests on crystals of molecules or rare-gas atoms, HSE06's gap was 2 to 4.6 eV narrower than our G₀W₀'s and 3.8 narrower than one measured band gap, though 0.3 above one edge of absorption."}, "notes": ["HSE06's band edges were sought on its k-mesh, at points where the ground state's bands lie at or near their edges, and where its own levels pointed to a narrower gap. So a place that symmetry doesn't fix is usually taken from those bands, and is only rough.", "Coordinates of k are in the reciprocal axes of the conventional cell."], "structure": {"cell": {"a": 7.218, "b": 7.684, "c": 12.451, "alpha": 81.73, "beta": 78.64, "gamma": 87.36}, "sites": [["C", "2i", 0.0368, 0.2618, 0.4219], ["C", "2i", 0.0418, 0.4994, 0.2722], ["C", "2i", 0.1293, 0.4342, 0.6736], ["C", "2i", 0.1316, 0.6713, 0.5232], ["C", "2i", 0.1233, 0.3476, 0.3196], ["C", "2i", 0.2147, 0.5211, 0.5707], ["C", "2i", 0.2204, 0.2701, 0.7218], ["C", "2i", 0.3026, 0.4439, 0.8887], ["C", "2i", 0.3148, 0.2724, 0.8378], ["H", "2i", 0.001, 0.0609, 0.6829], ["H", "2i", 0.0309, 0.7836, 0.106], ["H", "2i", 0.1012, 0.144, 0.459], ["H", "2i", 0.0812, 0.8244, 0.8915], ["H", "2i", 0.1114, 0.5642, 0.1924], ["H", "2i", 0.1985, 0.7359, 0.4428], ["H", "2i", 0.0773, 0.3849, 0.0137], ["H", "2i", 0.2321, 0.5439, 0.8383], ["H", "2i", 0.2554, 0.2965, 0.2765], ["H", "2i", 0.2639, 0.0688, 0.0135], ["H", "2i", 0.2799, 0.3488, 0.0517], ["H", "2i", 0.3094, 0.982, 0.342], ["H", "2i", 0.3455, 0.4696, 0.5268], ["H", "2i", 0.3462, 0.7964, 0.6694], ["H", "2i", 0.3671, 0.8093, 0.1272], ["H", "2i", 0.3729, 0.1742, 0.5415], ["H", "2i", 0.4473, 0.487, 0.8807], ["H", "2i", 0.4606, 0.5947, 0.3269], ["H", "2i", 0.4913, 0.1975, 0.1221], ["B", "2i", 0.1118, 0.1603, 0.8465], ["B", "2i", 0.1368, 0.0668, 0.722], ["B", "2i", 0.1839, 0.9382, 0.8438], ["B", "2i", 0.293, 0.0728, 0.9165], ["B", "2i", 0.3375, 0.9228, 0.715], ["B", "2i", 0.3564, 0.1363, 0.6385], ["B", "2i", 0.4331, 0.9269, 0.8352], ["B", "2i", 0.4614, 0.2724, 0.7125], ["B", "2i", 0.4609, 0.9486, 0.2918], ["B", "2i", 0.4885, 0.8576, 0.1669], ["N", "2i", 0.209, 0.4339, 1.0033]], "relaxed_in": "r²SCAN+rVV10", "starting_structure": "a measured one from the Crystallography Open Database"}, "values": {"band_gap_eV": 5.11, "gap_type": "indirect", "valence_top_at": "zone-boundary point k = (0, 0.5, 0)", "conduction_bottom_at": "near k = (0.33, 0.17, 0.04)", "least_direct_gap_eV": 5.19, "least_direct_gap_at": "zone-boundary point k = (0.5, 0.5, 0.5)", "band_gap_with_spin_orbit_eV": 5.11}, "ground_state": {"method": "r²SCAN+rVV10", "program": "dft", "energy_above_hull_meV_per_atom": 174, "band_gap_eV": 4.29, "magnetic_order": "none"}, "notes_on_the_results": {"notes": ["Spin–orbit coupling doesn't change the gap in r²SCAN on this structure, and so is taken not to change HSE06's.", "The remaining notes are on the crystal's structure and ground state.", "Its volume ends 5% smaller than in the measured structure from which it began. The calculation leaves out thermal and zero-point expansion."]}, "run_times": {"this_property": ["HSE06 single point with band energies (78 atoms, 12 k-points, bands at 8 k-points): 42 s on 32 vCPUs (Intel Xeon).", "r²SCAN single point, 2 runs (78 atoms): 17 s (18 k-points) and 38 s (72 k-points) on 16 vCPUs (Intel Xeon).", "r²SCAN single point with band energies, 3 runs (78 atoms, 18 k-points): from 12 s (bands at 30 k-points) to 23 s (bands at 95 k-points) on 16 vCPUs, summing to 56 s.", "r²SCAN+SOC single point with band energies (78 atoms, 18 k-points, with a search for the band edges over many further k-points): 43 s on 16 vCPUs (Intel Xeon).", "Together these used 63 vCPU-minutes.", "Of these, the runs added for a study of the band edges with spin–orbit coupling (methods run: r²SCAN, r²SCAN+SOC) used 41 vCPU-minutes.", "A calculation may also rest on runs that weren't added for it."]}}